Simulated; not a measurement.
{"formula": "Zr3Ti4", "space_group": "P6_3/m", "property": "relaxed structure and formation energy", "method": {"name": "r²SCAN", "program": "dft", "known_error": "On alloys and other crystals with few anions or none in our tests, it missed measured formation enthalpies by 0.05 eV per atom and volumes by 1.5% on average. Its competing phases and elements may have used any of our builds. Put on one zero, their energies agreed within 0.13 meV per atom in nine of ten, but about one magnetic run in fifty ended in another state."}, "notes": ["A learned potential took the relaxation's first steps, and DFT finished it. No distortion of lower symmetry was looked for, except any that an order of spins or orbitals brings, so the crystal may be unstable against one.", "The hull is built from a list of measured and predicted phases of these elements, in the same method. Most of those were relaxed by a learned potential and then loosely by DFT, which in a few left the potential's cell as it was.", "In our tests the cohesive energies of 22 transition metals missed by 0.4 eV per atom on average, and a compound carries its elements' errors in proportion.", "The states at the Fermi level are averaged over about 0.1 eV.", "A label such as Ti1 counts that element's sites, in the structure's order.", "The formation energy is relative to ω-Zr (lower in r²SCAN than its usual form) and ω-Ti (lower in r²SCAN than its usual form)."], "values": {"formation_energy_eV_per_atom": 0.055, "energy_above_hull_meV_per_atom": 55, "cohesive_energy_eV_per_atom": 5.06, "band_gap_eV": 0.0, "states_at_fermi_level_per_eV_per_atom": 0.94, "unenhanced_sommerfeld_coefficient_mJ_per_K2_per_mol_of_atoms": 2.21, "density_g_per_cm3": 5.54, "volume_Å3_per_atom": 19.93, "magnetic_order": "none", "dimensions_of_bonding": 3, "is_polar": false, "nearest_neighbours_Å": {"Ti–Ti": 2.87, "Zr–Ti": 2.9}, "neighbours": {"Zr": "6 Ti at 2.90 to 3.31 Å and 6 Zr (4 at 3.07 and 2 at 3.33 Å) [anticuboctahedron]", "Ti1": "9 Ti (6 at 2.91 and 3 at 3.16 Å) and 3 Zr at 2.95 Å [anticuboctahedron]", "Ti2": "7 Ti at 2.87 to 3.16 Å and 5 Zr at 2.90 to 3.31 Å [anticuboctahedron]"}, "lowest_mixture_of_other_formulas": [{"formula": "Ti", "share_of_atoms": 0.571}, {"formula": "Zr", "share_of_atoms": 0.429}], "energy_above_that_mixture_meV_per_atom": 55}, "structure": {"cell": {"a": 8.212, "c": 4.779}, "sites": [["Zr", "6h", 0.061, 0.2589, 0.25], ["Ti", "2c", "1/3", "2/3", 0.25], ["Ti", "6h", 0.5038, 0.3965, 0.25]], "relaxed_in": "r²SCAN", "before_relaxation": {"source": "a calculated one from the Open Quantum Materials Database", "space_group": "P6_3/m", "cell": {"a": 8.165, "c": 4.798}, "sites": [["Zr", "6h", 0.0623, 0.2599, 0.25], ["Ti", "2c", "1/3", "2/3", 0.25], ["Ti", "6h", 0.5051, 0.3967, 0.25]]}}, "notes_on_the_results": {"notes": ["Another structure of this formula, one from OQMD in space group P6_3/m too, lies 5 meV per atom below the crystal, which counts as a tie, and has nearly the same volume.", "No lower state came from starting with parallel or opposed spins. The first, coarse run had moments, which died in the relaxation."]}, "run_times": {"relaxation_and_ground_state": ["The learned potential PET-MAD, first guess at the structure, which DFT may not use (14 atoms): 14 s on 4 vCPUs (AMD EPYC).", "r²SCAN single point, 3 runs (14 atoms): from 13 s (200 k-points, light settings) to 27 s (45 k-points, spin-polarised) on 4 vCPUs (Intel Xeon), summing to 61 s.", "r²SCAN single point, 15 runs: from 7 s (14 atoms, 200 k-points, spin-polarised, light settings) to 2.2 min (28 atoms, 144 k-points, spin-polarised, light settings) on 16 vCPUs, summing to 5.7 min.", "r²SCAN relaxation, 2 runs (14 atoms, 200 k-points, spin-polarised): 28 s (7 steps) and 37 s (8 steps) on 16 vCPUs.", "r²SCAN single point with band energies (14 atoms, 200 k-points, bands at 108 k-points): 16 s on 16 vCPUs (Intel Xeon).", "Together these used 2.0 vCPU-hours."]}}